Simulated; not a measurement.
{"title": "On α-AlF₃(01-12) at its sixfold site, BCl₃ hands one Cl to one Al atom that has 1 already, and leaves with one of the surface's halogen atoms", "sort": "barrier of a ligand exchange", "process": "A model of a step in thermal atomic layer etching. Materials and reagents are varied systematically, so this pair needn't be a known or workable etch.", "equation": "F* + BCl₃ → Cl* + BFCl₂", "notation": "A star marks what is bound to the surface. Each gas is the one written molecule, though some would condense or form dimers, as those of Al and Ga do strongly.", "surface": "α-AlF₃(01-12) at its sixfold site. The reacting atom is one of the top Al atoms, chosen for its bonds to F. Before any exchange it has 6 F as neighbours, of which 1 F is terminal. Only paths that hand the ligand to that atom were searched. It already carries 1 Cl in place of as many of the surface's F, in the lowest form that a search with the potential and DFT's relaxations found.", "series": [{"series": "On fluorides and fluorinated surfaces, BCl₃ hands one Cl to a metal atom that has 1 already, and leaves with one of the surface's halogen atoms", "what_changes": "the surface", "here": "α-AlF₃(01-12) at its sixfold site"}, {"series": "On surfaces of AlF₃, BCl₃ hands one Cl to a metal atom that has 1 already, and leaves with one of the surface's halogen atoms", "what_changes": "the face or the site", "here": "α-AlF₃(01-12) at its sixfold site"}, {"series": "On α-AlF₃(01-12) at its sixfold site, a reagent hands one Cl to one Al atom that has 1 already, and leaves with one of the surface's halogen atoms", "what_changes": "the reagent", "here": "BCl₃"}, {"series": "On α-AlF₃(01-12) at its sixfold site, BCl₃ hands one Cl after another to one Al atom", "what_changes": "the number that the atom has already", "here": 1}], "method": {"slab": "The slab was cut from the crystal, at r²SCAN+rVV10's lattice, as a stoichiometric and nonpolar one whose ending the learned potential PET-MAD chose. Both its sides were relaxed in r²SCAN+rVV10 before its lowest atoms were held. For this record DFT relaxed all but the 56 held atoms of the slab's 192 (Al₄₈ClF₁₄₃), in a periodic cell of 13.87 by 13.87 Å at 88° (1.92 nm²) that is 25 Å high.", "dft": "Plane-wave PAW DFT, with a cutoff of 570 eV (around which the plane waves fade out), the Γ point alone, Gaussian smearing of 0.02 eV and a dipole correction. Each gas is one molecule in a box, at the same cutoff. Structures were converged on r²SCAN+rVV10's own forces, to 0.03 eV/Å unless a doubt says otherwise, by our optimiser, in which a learned potential only chooses the next point. Each energy is then a single point with a search for lower electronic states, magnetic ones included. The values in HSE06-D3(BJ), rev-vdW-DF2, RPBE and ωB97M-V are such single points on r²SCAN+rVV10's structures, and not those methods' own minima or saddles. RPBE has no dispersion term, so can put a state that dispersion binds, as it does a large adsorbed molecule, far too high.", "search": "Paths were searched with the potential PET-MAD (PET-MAD-S 1.6, learned from r²SCAN without spin), with D3(BJ) added. From 48 choices of reacting atoms it relaxed 195 poses with the bonds half made, tried to climb from 34 of them to saddles, and drove the bonds from 20 other starts, and found 19 paths, repeats included. The choices were of these sorts: B goes to a bridging F of the same Al atom; B goes to a bridging F that isn't bonded to that Al atom; B goes to a terminal F that isn't bonded to that Al atom. 2 of the lowest paths were then tried in DFT. The record gives one that runs downhill from the gas if there is one, and otherwise the lowest, preferring those without side reactions. A lower path, or another reaction altogether, may exist. Any barrier between the gas and the path's start wasn't searched for in DFT. Where a path's products lie above its saddle, it was ranked mostly by their energy in the potential.", "zero_point_terms": "They are harmonic, from the vibrations of 18 atoms at and around the reacting bonds, with all the others held.", "warnings": "The optimiser's points go through the program's interface for dynamics, which can warn of a trajectory's energy whenever the search jumps to an unrelated structure. A real change of electronic state at a given structure shows against its single point, and is then listed as a doubt."}, "known_errors": ["This sort missed our check against the temperatures at which chlorosilanes begin to exchange Cl for F on fluoride powders, which tests only an order. Over 14 cases, the path's highest point over the free reagent in r²SCAN+rVV10 put 16 of 22 like pairs (73%) in the measured order, where the mark was 75% and chance gives 50%. No other reagent or sort of surface was tested. Si(CH₃)₄, which doesn't react, lay above SiCl₄ on 5 of the 5 fluorides that have both values, where the mark was 5 of 6. No single step's measured barrier was found.", "A search with twice the effort and another seed led DFT to a highest saddle or a product over 0.1 eV lower in 8 of 28 repeated cases (by up to 1.19 eV), and to another sort of outcome in 3. On bare oxides alone, it found a lower one in 4 of 7. A finer k-mesh changed 14 cases' energies by 0.003 eV on average (0.4% of their mean size), and by at most 0.01.", "Molecules and crystals passed our check of the changes between like cases, against measured or tabulated enthalpies, which include the vibrations that these energies lack. r²SCAN+rVV10's mean errors, with their shares of the enthalpies' mean size, were 0.17 eV (5%) for 19 sublimations of halides, 0.10 eV (9%) for 13 gaseous dimers and adducts, 0.31 eV (33%) for 9 gas reactions that each exchange two to four F for Cl (half of it from InF₃ alone) and 0.33 eV (35%) for 4 reactions that form gaseous acetylacetonates. In the first two groups its values mostly lie above the enthalpies. On r²SCAN+rVV10's structures the four shares were 4, 8, 50 and 52% in HSE06-D3(BJ); 11, 10, 39 and 46% in rev-vdW-DF2; 43, 42, 41 and 53% in RPBE; 4, 5, 35 and 24% in ωB97M-V.", "Energies are electronic ones, extrapolated to no smearing, with no zero-point, thermal or entropy terms and no spin–orbit coupling. They hold for this slab and coverage, and the slab's size wasn't varied for this case.", "No deeper bound state was searched for in this case."], "doubts": ["Some of these results are doubtful; see the notes after them."], "reacting_bonds": {"site_and_mechanism": "B goes to a terminal F that isn't bonded to that Al atom", "bonds_to_form": ["Cl194–Al18", "B193–F183"], "bonds_to_break": ["B193–Cl194"], "bonds_free_to_break_or_stay": ["F183–Al48"]}, "outcome": "No saddle was found on this path, and the barrier is unknown. A rough scan of the bonds' lengths rose 1.04 eV above both the path's start and the products apart.", "values": [{"quantity": "barrier", "definition": "No saddle was found, in r²SCAN+rVV10. The other methods didn't test that.", "eV": null}, {"quantity": "adsorption energy", "definition": "The energy of the adsorbed complex less that of the reactants apart. It's negative where the gas binds. That state is a chemically bound adduct, with B193–F183 formed. Only places near the reacting sites were searched.", "eV": {"r²SCAN+rVV10": -1.05, "HSE06-D3(BJ)": -0.96, "rev-vdW-DF2": -0.78, "RPBE": 0.23, "ωB97M-V": -1.05}, "agreement": "The slab's 4 methods with dispersion agree on the sign, and span 0.27 eV, or 26% of r²SCAN+rVV10's value. RPBE, without dispersion, has the opposite sign to r²SCAN+rVV10.", "zero_point_term_to_add_eV": {"r²SCAN+rVV10": 0.05}}, {"quantity": "reaction energy", "definition": "The energy of the products apart less that of the reactants apart. It's negative where the step releases energy. The surface after was relaxed from this path's end, and may not be in its lowest form.", "eV": {"r²SCAN+rVV10": -0.26, "HSE06-D3(BJ)": -0.29, "rev-vdW-DF2": -0.21, "RPBE": -0.12, "ωB97M-V": -0.31}, "agreement": "The slab's 4 methods with dispersion agree on the sign, and span 0.10 eV, or 38% of r²SCAN+rVV10's value. RPBE, without dispersion, has the same sign as r²SCAN+rVV10.", "zero_point_term_to_add_eV": {"r²SCAN+rVV10": 0.01}}], "notes": ["Once the gas had left, the ligand moved to another atom, from Al18 to Al48.", "DFT also converged a saddle of a proposed path, at -0.88 eV from the reactants apart, which isn't on the path that is given."], "states": {"about": "All of these are r²SCAN+rVV10's, unless a key names another method. An atom's number is its place in the cell, and a bonded neighbour is any atom within about 1.3 times the sum of the covalent radii, which at a saddle can be a mere contact. Energies count from the surface before the step, with any arriving gas far away. Stiff vibrations are the harmonic ones above 1300 cm⁻¹, of the atoms around the reacting bonds alone. A slab's gap and edges are those of the whole thin slab at its k-points, surface states and underside included, so they aren't the material's own. Where a molecule has no bound empty level, its LUMO is a state of its box. The dipole is the whole cell's, and is positive where its positive end is on top.", "in_order": [{"state": "the surface before the step", "is": "a minimum", "lengths_Å": {"F183–Al48": 1.66}, "bonded_neighbours_Å": {"Al18": "F65 1.83, F117 1.84, F105 1.84, F104 1.85, F61 1.91, Cl192 2.14", "Al48": "F183 1.66, F167 1.83, F172 1.84, F79 1.85, F176 1.86, F160 1.90", "F183": "Al48 1.66"}, "bader_charges_e": {"Al18": 2.63, "Al48": 2.66, "F183": -0.87}, "gap_eV": {"r²SCAN+rVV10": 5.26, "HSE06-D3(BJ)": 6.19}, "band_edges_from_the_vacuum_eV": {"r²SCAN+rVV10": {"highest_filled": -8.7, "lowest_empty": -3.43}, "HSE06-D3(BJ)": {"highest_filled": -9.37, "lowest_empty": -3.18}}, "dipole_e_Å": -0.01}, {"state": "the arriving gas", "is": "a molecule of BCl₃", "lengths_Å": {"B193–Cl194": 1.74}, "bonded_neighbours_Å": {"B193": "Cl194 1.74, Cl195 1.74, Cl196 1.74", "Cl194": "B193 1.74"}, "bader_charges_e": {"B193": 2.12, "Cl194": -0.71}, "homo_lumo_gap_eV": {"r²SCAN+rVV10": 5.6, "HSE06-D3(BJ)": 6.52}}, {"state": "the adsorbed complex", "is": "a minimum off the path, the lowest that was found with the gas whole, which may lie at another site", "energy_eV": -1.05, "lengths_Å": {"B193–Cl194": 1.79, "B193–F183": 1.51, "Cl196–Al47": 2.37}, "bonded_neighbours_Å": {"Al47": "F170 1.78, F65 1.78, F146 1.79, F147 1.82, F176 1.83, Cl196 2.37", "F183": "B193 1.51, Al48 1.80", "B193": "F183 1.51, Cl195 1.77, Cl194 1.79, Cl196 1.97", "Cl194": "B193 1.79", "Cl196": "B193 1.97, Al47 2.37"}, "bader_charges_e": {"Al47": 2.64, "F183": -0.89, "B193": 2.17, "Cl194": -0.71, "Cl196": -0.7, "sum over the atoms from the gas": 0.05}, "gap_eV": {"r²SCAN+rVV10": 4.95, "HSE06-D3(BJ)": 5.85}, "dipole_e_Å": 0.07, "other_bonds_since_the_reactants": "Al47–Cl196 formed"}, {"state": "the path's start", "is": "a minimum", "energy_eV": -1.01, "lengths_Å": {"Cl194–Al18": 4.36, "B193–F183": 1.52, "B193–Cl194": 1.97, "F183–Al48": 1.8}, "other_bonds_since_the_reactants": "Al29–Cl194 formed"}, {"state": "the path's end", "is": "no minimum, but the point to which the atoms were dragged", "energy_eV": 0.79, "lengths_Å": {"Cl194–Al18": 2.77, "B193–F183": 1.39, "B193–Cl194": 3.14, "F183–Al48": 1.97}, "other_bonds_since_the_reactants": "Al29–Cl194 formed"}, {"state": "the surface after the step", "is": "a minimum", "lengths_Å": {"Cl194–Al18": 4.6}, "bonded_neighbours_Å": {"Al18": "F65 1.83, F117 1.84, F105 1.84, F104 1.85, F61 1.91, Cl192 2.14", "Al48": "F167 1.83, F172 1.84, F79 1.85, F176 1.85, F160 1.91, Cl194 2.14", "Cl194": "Al48 2.14"}, "bader_charges_e": {"Al18": 2.63, "Al48": 2.63, "Cl194": -0.81}, "gap_eV": {"r²SCAN+rVV10": 5.22, "HSE06-D3(BJ)": 6.14}, "band_edges_from_the_vacuum_eV": {"r²SCAN+rVV10": {"highest_filled": -8.67, "lowest_empty": -3.45}, "HSE06-D3(BJ)": {"highest_filled": -9.33, "lowest_empty": -3.19}}, "dipole_e_Å": -0.02, "other_bonds_since_the_reactants": "Al48–Cl194 formed"}, {"state": "the leaving gas", "is": "a molecule of BCl₂F", "lengths_Å": {"B193–F183": 1.31}, "stiff_vibrations_per_cm": [1322], "bonded_neighbours_Å": {"F183": "B193 1.31", "B193": "F183 1.31, Cl195 1.74, Cl196 1.74"}, "bader_charges_e": {"F183": -0.84, "B193": 2.27}, "homo_lumo_gap_eV": {"r²SCAN+rVV10": 6.59, "HSE06-D3(BJ)": 7.53}}]}, "structures": {"about": "Positions in Å of the reacting groups and the atoms that hold them, with the vacuum along +z. The minima and saddles are r²SCAN+rVV10's. The slab is periodic in its plane, so two bonded atoms may be printed a cell apart.", "the path's start": "Al18 10.79 0.42 14.89; Al29 10.70 -3.09 14.73; Al48 14.16 -3.09 14.77; F61 11.10 0.05 13.06; F65 12.62 0.10 15.10; F79 12.45 -2.79 14.35; F104 11.21 2.15 14.38; F105 9.05 0.68 14.35; F117 10.48 -1.34 15.02; F160 14.47 -3.46 13.02; F167 15.92 -3.35 15.12; F172 13.83 -4.83 15.08; F176 14.53 -1.32 14.50; F183 13.82 -2.66 16.48; Cl192 10.41 0.95 16.93; B193 13.01 -3.08 17.71; Cl194 11.19 -3.37 17.01; Cl195 13.66 -4.63 18.29; Cl196 13.00 -1.69 18.80", "the surface after the step": "Al18 10.81 0.40 14.91; Al29 10.64 -3.05 14.53; Al48 14.14 -3.06 14.91; F61 11.07 0.00 13.07; F65 12.61 0.10 15.08; F79 12.39 -2.84 14.38; F104 11.19 2.13 14.38; F105 9.06 0.62 14.39; F117 10.52 -1.40 15.12; F160 14.40 -3.46 13.07; F167 15.94 -3.37 15.09; F172 13.84 -4.87 15.12; F176 14.52 -1.33 14.38; Cl192 10.42 0.95 16.94; Cl194 13.74 -2.51 16.94"}, "notes_on_the_results": {"doubts": ["Another proposed path, which might be lower, came to nothing in DFT. The path has a hump, at which no saddle was found."]}, "run_times": ["search for low forms with the learned potential PET-MAD and D3(BJ), 2 runs (192 atoms): 1,493 to 2,279 s each on 16 vCPUs (AMD EPYC, Intel Xeon).", "r²SCAN+rVV10 relaxation, with the learned potential PET-MAD choosing the steps, 8 runs (192 to 196 atoms): 77 to 427 s each on 16 vCPUs (AMD EPYC, Intel Xeon).", "r²SCAN+rVV10 single point, with a search for lower electronic states, 10 runs (192 to 196 atoms): 74 to 277 s each on 16 vCPUs (AMD EPYC, Intel Xeon).", "search for a molecule's low forms with the learned potential OrbMol-v2, 2 runs (4 atoms): 10 to 11 s each on 8 vCPUs (AMD EPYC).", "search for the step's paths with the learned potential PET-MAD and D3(BJ) (196 atoms): 6,361 s on 16 vCPUs (Intel Xeon).", "r²SCAN+rVV10 relaxation of a molecule in the DFT code, with the learned potential PET-MAD choosing the steps, 3 runs (4 atoms): 15 to 18 s each on 8 vCPUs (AMD EPYC).", "r²SCAN+rVV10 single point of a molecule in the DFT code, with a search for lower electronic states, 5 runs (4 atoms): 17 to 38 s each on 8 vCPUs (AMD EPYC).", "r²SCAN+rVV10 search for saddles and their ends in the DFT code, with the learned potential PET-MAD choosing the steps (196 atoms): 11,613 s on 16 vCPUs (Intel Xeon).", "rev-vdW-DF2 single point of a molecule in the DFT code, with a search for lower electronic states, 4 runs (4 atoms): 12 to 36 s each on 8 vCPUs (AMD EPYC).", "RPBE single point of a molecule in the DFT code, with a search for lower electronic states, 4 runs (4 atoms): 7 to 18 s each on 8 vCPUs (AMD EPYC).", "HSE06-D3(BJ) single point of a molecule in the DFT code, with a search for lower electronic states, 4 runs (4 atoms): 13 to 36 s each on 8 vCPUs (AMD EPYC).", "ωB97M-V single point of a molecule in the DFT code, with a search for lower electronic states, 4 runs (4 atoms): 33 to 93 s each on 8 vCPUs (AMD EPYC).", "rev-vdW-DF2 single point, with a search for lower electronic states, 4 runs (192 atoms): 57 to 71 s each on 16 vCPUs (AMD EPYC).", "RPBE single point, with a search for lower electronic states, 4 runs (192 atoms): 40 to 48 s each on 16 vCPUs (AMD EPYC).", "HSE06-D3(BJ) single point, with a search for lower electronic states, 2 runs (192 atoms): 17 to 21 s each on one H100.", "ωB97M-V single point, with a search for lower electronic states, 2 runs (192 atoms): 38 to 46 s each on one H100.", "rev-vdW-DF2 single points on 2 structures in the DFT code, with a search for lower electronic states (196 atoms): 167 s on 16 vCPUs (Intel Xeon).", "RPBE single points on 2 structures in the DFT code, with a search for lower electronic states (196 atoms): 90 s on 16 vCPUs (AMD EPYC).", "HSE06-D3(BJ) single points on 2 structures in the DFT code, with a search for lower electronic states (196 atoms): 35 s on one H100.", "ωB97M-V single points on 2 structures in the DFT code, with a search for lower electronic states (196 atoms): 77 s on one H100.", "r²SCAN+rVV10 force constants by finite differences in the DFT code, 3 runs (192 to 196 atoms): 1,091 to 3,190 s each on 16 vCPUs (AMD EPYC, Intel Xeon).", "r²SCAN+rVV10 force constants by finite differences in the DFT code, 2 runs (4 atoms): 57 to 73 s each on 8 vCPUs (AMD EPYC).", "HSE06-D3(BJ) single point, with a search for lower electronic states, 2 runs (192 atoms): 16 to 17 s each on one H200.", "ωB97M-V single point, with a search for lower electronic states, 2 runs (192 atoms): 45 to 48 s each on one H200.", "r²SCAN+rVV10 relaxation of a molecule in the DFT code, with the learned potential OrbMol-v2 choosing the steps, 2 runs (4 atoms): 14 to 22 s each on 16 vCPUs (AMD EPYC)."]}